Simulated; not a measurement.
{"formula": "KLaPaS4", "space_group": "Imma", "property": "magnetic ground state among collinear orders", "method": {"name": "r²SCAN+rVV10", "program": "dft", "known_error": "On compounds of Ce, Yb and the actinides in our tests, it told rightly whether a magnet has a net moment or is an antiferromagnet in 29 of 41, and gave moments to 30 of 43 that have no magnetic order. Its competing phases and elements may have used any of our builds. Put on one zero, their energies agreed within 0.13 meV per atom in nine of ten, but about one magnetic run in fifty ended in another state."}, "notes": ["The moments are spins alone, and a site's is that within a sphere whose radius is about 0.4 of its atom's shortest bond.", "The values with spin–orbit coupling rest on a further run, with no atom moved and the spins started along c. All the others leave it out.", "Few compounds of Pa have been made, so a missing competing phase is likelier than usual.", "A partly filled 5f shell has several states in r²SCAN, and a calculation can end in one that is up to 0.1 eV per atom above the lowest, with another gap and another ranking of the magnetic orders.", "The moments on protactinium are the spins alone, without the orbital moment, which opposes the spin and is usually as large or larger. The real moments on protactinium, and their order, may be quite different, or they may vanish.", "r²SCAN puts the filled 5f levels of protactinium too high and the empty ones too low, so the real gap may be much wider than r²SCAN's.", "The ground state's two gaps alone don't show whether spin–orbit coupling has inverted the bands.", "With spin–orbit coupling a gap in r²SCAN+rVV10 is usually too narrow, unless the bands are inverted, so it needn't be nearer the real one than the gap without."], "caution": "Some of these results are doubtful; see the notes after them.", "values": {"magnetic_order": "ferromagnetic", "kind_of_order_is_decided_in_this_method": false, "net_moment_μB_per_formula_unit": 1.0, "magnetisation_T": 0.053, "site_moments_μB": {"Pa": 0.92}, "with_spin_orbit": {"sizes_of_spin_moments_μB": {"Pa": 0.84}, "net_spin_moment_μB_per_formula_unit": 0.93}, "without_it_on_the_same_k_points": {"sizes_of_spin_moments_μB": {"Pa": 0.92}, "net_spin_moment_μB_per_formula_unit": 1.0}, "list_of_orders": [{"order": "parallel spins", "energy_meV_per_magnetic_atom": 0}, {"order": "spins opposed in none of the Pa–Pa pairs at 4.20 Å and half at 7.47 Å", "energy_meV_per_magnetic_atom": 0.2}, {"order": "spins opposed in none of the Pa–Pa pairs at 4.20 Å and all at 7.47 Å", "energy_meV_per_magnetic_atom": 0.3}, {"order": "spins opposed in half of the Pa–Pa pairs at 4.20 Å and half at 7.47 Å", "energy_meV_per_magnetic_atom": 0.5}, {"order": "spins opposed in all of the Pa–Pa pairs at 4.20 Å and none at 7.47 Å", "energy_meV_per_magnetic_atom": 0.7}]}, "structure": {"cell": {"a": 8.403, "b": 8.687, "c": 12.149}, "sites": [["K", "4e", 0, 0.25, 0.6268], ["La", "4a", 0, 0, 0], ["Pa", "4c", 0.25, 0.25, 0.25], ["S", "8h", 0, 0.0429, 0.2386], ["S", "8i", 0.223, 0.25, 0.0266]], "relaxed_in": "r²SCAN+rVV10", "starting_structure": "a calculated one from the Alexandria database"}, "ground_state": {"method": "r²SCAN+rVV10", "program": "dft", "energy_above_hull_meV_per_atom": 123}, "notes_on_the_results": {"notes": ["By their coarse meshes of k-points, the list's energies can be several meV off.", "The magnetic order is undecided, since the lowest states are too close to rank with confidence. One of them has opposed spins and no net moment, and the values are for another.", "This is the lowest state found from eight collinear starts. The list's distances and energies, per Pa, are from rougher runs with fewer k-points, on the structure relaxed from parallel spins. With the full k-points, and relaxed only where that promised a gain, the best other state lies 0.2 meV per Pa higher. The gap depends on the order: in r²SCAN+rVV10 and on the same k-points, another state, with opposed spins and no net moment, has a gap that is 0.08 eV wider. In the rougher runs, an opposed order at +0.7 meV per Pa has a gap in r²SCAN+rVV10 that is 0.15 eV wider than parallel spins'. The list leaves out further states, from +1.0 up."]}}